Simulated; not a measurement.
{"conductor": "Cu (fcc)", "boundary": "Σ9 (114)[1-10] symmetric tilt boundary", "disorientation_deg": 38.9, "guest": "Cl", "series": ["The resistance that guests add to the Σ9 (114)[1-10] symmetric tilt boundary of Cu (fcc)", "The resistance that Cl adds to conductors' grain boundaries"], "method": "Landauer transmission at zero bias between two semi-infinite perfect crystals, from plane-wave PAW DFT in our DFT code, in r²SCAN, PBEsol and LAK (the meta-GGA of Lebeda, Aschebrock and Kümmel), all on one structure. The junction's potential comes from a slab of 128 atoms, with about 15 Å or more of each crystal, k-points that span 38 Å or more, a Gaussian smearing of 0.1 eV and no search for lower electronic states. Each crystal's potential comes from a bulk run of its own. The plane waves fade out smoothly around 450 eV in r²SCAN, 390 eV in PBEsol and 570 eV in LAK. The conductance per area, G, is averaged over the electrons' energies at 300 K, with the atoms at rest, and is summed over 669 inequivalent k-points in r²SCAN, which the program refined. With G₁ and G₂ the perfect crystals' ballistic conductances, the specific resistance is 1/G − (1/G₁ + 1/G₂)/2, a formula that takes the arriving electrons' directions to be randomised. 1 fΩ m² is 10⁻¹⁵ Ω m². Those sizes and methods are of the cell with 3.69 guests per nm². The clean boundary has the same cutoffs, in its own repeat.", "structure_found_by": "The clean boundary is flat, ordered and at 0 K. 12,279 trials on interatomic potentials, ranked by the learned potential PET-MAD, proposed its forms. r²SCAN relaxed the best in a periodic bicrystal, whose boundaries are about 11 Å apart, and this is the lowest that ended soundly, or the simplest that ties with it. It was then set between two perfect crystals at r²SCAN's lattice, which were held at the offset of that bicrystal's grains, and r²SCAN relaxed the 24 Å between them again, in a slab with about 7 Å or more of each. At 0.92 guests per nm², a learned potential proposed the guest's sites, r²SCAN relaxed 8 of them, and the lowest sound one was taken. Each denser cell starts from that site in a smaller repeat, with no new search, so it needn't be the lowest form at its coverage, and whether it would form wasn't calculated. Every cell was relaxed as a bicrystal with guests at one of its two boundaries, whose grains could part and slide, and then between perfect crystals as the clean one was. The guests are an ordered array, and not a random one. The dilute guest had no moment over 0.1 μB, so no cell has spin.", "tests": "On 15 ordered grain boundaries in 11 conductors, 25 Å of each crystal in the slab changed the resistance by at most 0.5%. Relaxing a region about 10 Å thicker around each of those boundaries changed its resistance by at most 2%. As a second code, SIESTA with TBtrans repeated 200 of our smaller ordered boundaries in PBEsol, on the same structures and by the same formula. Of those, 95 had a guest, and 183 were drawn at random. It gave no result on 2 more. Our DFT code's whole resistance differed from SIESTA's by a median 1.3%, and by at most 20%. In seven null tests, in which the guest was the host's own atom in a shaken supercell, the resistance came within 1.5% of the clean boundary's, and our margin for a real change is twice that. Without the refined run, what the guests add in the main method moved by a median 0.2% of the clean boundary's resistance, and by at most 3%, in 51 cells of 19 cases. A null test at copper's coherent twin was then 3.6% off, so without that run the margin is 7% at a boundary that reflects under a tenth.", "lab_check": "We found no usable measurement of what a known amount of an impurity adds to a boundary's resistance. On elemental metals' clean boundaries this method missed its lab check, as in earlier studies, since real polycrystals resisted up to several times as much.", "doubts": ["Some of these results are doubtful; see the notes after them."], "the_dilute_site": {"about": "In r²SCAN, PBEsol and RPBE, on r²SCAN's structures, scaled to each method's lattice, at a fixed length and at 0 K. A negative energy favours the boundary over the guest's lowest site in the bulk. In 20 tests, twice the area moved such an energy by about 0.04 eV on average (3 to 6% of the mean size), and by 0.2 eV at most. The lab check above isn't of these energies.", "sort": "in place of Cu", "distance_from_the_boundary's_plane_A": 2.24, "segregation_energy_eV": {"r²SCAN": -0.56, "PBEsol": -0.48, "RPBE": -0.49}}, "by_coverage": [{"guests_per_nm2": 0.92, "guests'_spacing_along_their_rows_and_between_those_A": [10.1, 10.7], "doubts": ["Some of these results are doubtful; see the notes after them."], "results": {"r²SCAN": {"specific_resistance_fOhm_m2": 0.248, "conductance_per_fOhm_m2": 0.8843, "perfect_crystal's_ballistic_conductance_per_fOhm_m2": 1.13, "percent_of_channels_reflected": 21.9, "program's_estimate_of_the_k_sum's_error_in_the_conductance_percent": 0.4}, "PBEsol": {"specific_resistance_fOhm_m2": 0.247, "conductance_per_fOhm_m2": 0.8864, "perfect_crystal's_ballistic_conductance_per_fOhm_m2": 1.13, "percent_of_channels_reflected": 21.9, "program's_estimate_of_the_k_sum's_error_in_the_conductance_percent": 0.4}, "LAK": {"specific_resistance_fOhm_m2": 0.253, "conductance_per_fOhm_m2": 0.8783, "perfect_crystal's_ballistic_conductance_per_fOhm_m2": 1.13, "percent_of_channels_reflected": 22.2, "program's_estimate_of_the_k_sum's_error_in_the_conductance_percent": 0.3}}, "clean_boundary's_specific_resistance_fOhm_m2": {"r²SCAN": 0.118, "PBEsol": 0.118, "LAK": 0.122}, "added_resistance_fOhm_m2": {"r²SCAN": 0.13, "PBEsol": 0.129, "LAK": 0.131}, "added_as_percent_of_the_clean": {"r²SCAN": 110, "PBEsol": 110, "LAK": 107}, "agreement": "All 3 methods with a value have it raise the resistance, by 107% to 110%.", "in_r²SCAN": {"guest's_neighbours_within_1.25_times_its_shortest_bonds_A": {"Cu": [2.61, 2.62, 2.63, 2.65, 2.65, 2.66, 2.66, 2.76, 2.87, 2.87, 2.95, 3.02, 3.03]}, "widening_over_the_clean_boundary_A": 0.09, "grains'_slide_from_the_start_A": 0.01, "largest_change_in_a_distance_under_3.5_A_from_the_start_A": 0.06, "guest's_Bader_charge_e": -0.59}, "notes_on_the_results": {"doubts": ["In r²SCAN and PBEsol and LAK this cell or the clean one lacks the second, refined self-consistent run, so their difference is less sure.", "An atom moved by 0.2 Å in the last relaxation, so this form differs from the bicrystal's."]}}, {"guests_per_nm2": 3.69, "guests'_spacing_along_their_rows_and_between_those_A": [2.5, 10.7], "doubts": ["Some of these results are doubtful; see the notes after them."], "results": {"r²SCAN": {"specific_resistance_fOhm_m2": 0.449, "conductance_per_fOhm_m2": 0.751, "perfect_crystal's_ballistic_conductance_per_fOhm_m2": 1.13, "percent_of_channels_reflected": 33.7, "program's_estimate_of_the_k_sum's_error_in_the_conductance_percent": 0.4}, "PBEsol": {"specific_resistance_fOhm_m2": 0.43, "conductance_per_fOhm_m2": 0.7632, "perfect_crystal's_ballistic_conductance_per_fOhm_m2": 1.14, "percent_of_channels_reflected": 32.8, "program's_estimate_of_the_k_sum's_error_in_the_conductance_percent": 0.3}, "LAK": {"specific_resistance_fOhm_m2": 0.463, "conductance_per_fOhm_m2": 0.7421, "perfect_crystal's_ballistic_conductance_per_fOhm_m2": 1.13, "percent_of_channels_reflected": 34.3, "program's_estimate_of_the_k_sum's_error_in_the_conductance_percent": 0.5}}, "clean_boundary's_specific_resistance_fOhm_m2": {"r²SCAN": 0.118, "PBEsol": 0.118, "LAK": 0.122}, "added_resistance_fOhm_m2": {"r²SCAN": 0.331, "PBEsol": 0.312, "LAK": 0.34}, "added_as_percent_of_the_clean": {"r²SCAN": 281, "PBEsol": 265, "LAK": 279}, "agreement": "All 3 methods with a value have it raise the resistance, by 265% to 281%.", "in_r²SCAN": {"guest's_neighbours_within_1.25_times_its_shortest_bonds_A": {"Cu": [2.35, 2.38, 2.93], "Cl": [2.53, 2.53]}, "widening_over_the_clean_boundary_A": 0.43, "grains'_slide_from_the_start_A": 0.29, "largest_change_in_a_distance_under_3.5_A_from_the_start_A": 0.98, "guest's_Bader_charge_e": -0.44}, "notes_on_the_results": {"doubts": ["From its start at the searched site the grains slid by 0.3 Å, and neighbours' distances changed by up to 1.0 Å. So the boundary has changed its form, and the added resistance includes that.", "In r²SCAN and PBEsol and LAK this cell or the clean one lacks the second, refined self-consistent run, so their difference is less sure.", "An atom moved by 1.3 Å in the last relaxation, so this form differs from the bicrystal's."]}}], "the_boundary": {"about": "In r²SCAN, for the clean boundary in the periodic bicrystal. A bond joins atoms within 3.05 Å. An atom is disturbed if its neighbours lie, as a root mean square, over a tenth of the shortest bond from their places in either grain. The grains are distorted even in their middles, so the bicrystal's two boundaries interact. ", "lattice_constants_A": [3.576, 3.576, 3.576], "energy_J_m2": 0.664, "excess_volume_A3_per_A2": 0.12, "repeat's_area_A2": 27.1, "the_boundary's_plane_is": "a glide plane", "disturbed_atoms_per_nm2": 51.6, "net_bonds_missing_per_nm2": 7.4, "shortest_distances_A": {"bicrystal": {"Cu–Cu": 2.41}, "bulk": {"Cu–Cu": 2.53}}}, "structure_at_3.69_guests_per_nm2": {"guest's_place_among_the_atoms_between_counted_from_0": 22, "repeat_in_the_plane_A": [[2.5284, 0.0, 0.0], [0.0, 10.727, 0.0]], "lower_crystal": {"fills_the_heights_below_A": -0.377, "vectors_A": [[-2.5284, 0.0, 0.0], [0.0, -10.727, 0.0], [1.2642, -4.1716, 0.4214]], "atoms_A": [["Cu", 1.921, 8.048, 5.734]]}, "atoms_between_A": [["Cu", 1.921, 2.101, -0.167], ["Cu", 0.657, 8.663, 0.249], ["Cu", 1.921, 4.49, 0.672], ["Cu", 0.657, 0.335, 1.1], ["Cu", 1.921, 6.886, 1.494], ["Cu", 0.657, 2.726, 1.939], ["Cu", 1.921, 9.285, 2.339], ["Cu", 0.657, 5.113, 2.766], ["Cu", 1.921, 0.965, 3.212], ["Cu", 0.657, 7.502, 3.582], ["Cu", 1.921, 3.353, 4.055], ["Cu", 0.657, 9.899, 4.425], ["Cu", 1.921, 5.723, 4.861], ["Cu", 0.657, 1.606, 5.33], ["Cu", 1.921, 8.104, 5.68], ["Cu", 0.657, 3.977, 6.193], ["Cu", 1.921, 10.545, 6.484], ["Cu", 0.657, 6.33, 6.944], ["Cu", 1.922, 2.23, 7.488], ["Cu", 0.657, 8.752, 7.705], ["Cu", 1.922, 4.497, 8.348], ["Cu", 0.657, 0.406, 8.547], ["Cl", -0.605, 6.43, 9.73], ["Cu", 0.658, 2.706, 9.748], ["Cu", 1.922, 9.358, 9.76], ["Cu", -0.606, 4.549, 11.139], ["Cu", 0.658, 0.458, 10.945], ["Cu", 1.922, 2.3, 12.019], ["Cu", 0.658, 8.84, 11.821], ["Cu", 0.658, 6.433, 12.548], ["Cu", 1.922, 10.66, 13.027], ["Cu", 0.658, 4.087, 13.301], ["Cu", 1.922, 8.225, 13.838], ["Cu", 0.658, 1.737, 14.188], ["Cu", 1.922, 5.862, 14.64], ["Cu", 0.658, 10.048, 15.089], ["Cu", 1.922, 3.511, 15.451], ["Cu", 0.658, 7.667, 15.935], ["Cu", 1.922, 1.137, 16.305], ["Cu", 0.658, 5.296, 16.748], ["Cu", 1.922, 9.475, 17.183], ["Cu", 0.658, 2.928, 17.573], ["Cu", 1.922, 7.093, 18.029], ["Cu", 0.658, 0.552, 18.418], ["Cu", 1.922, 4.719, 18.853], ["Cu", 0.658, 8.896, 19.28], ["Cu", 1.922, 2.343, 19.685], ["Cu", 0.658, 6.515, 20.126], ["Cu", 1.922, -0.03, 20.529], ["Cu", 0.658, 4.138, 20.955], ["Cu", 1.922, 8.317, 21.383], ["Cu", 0.658, 1.765, 21.796], ["Cu", 1.922, 5.936, 22.223], ["Cu", 0.658, 10.115, 22.637], ["Cu", 1.922, 3.56, 23.06], ["Cu", 0.658, 7.735, 23.484]], "upper_crystal": {"fills_the_heights_above_A": 23.691, "vectors_A": [[2.5284, 0.0, 0.0], [0.0, 10.727, 0.0], [-1.2642, 4.1716, 0.4214]], "atoms_A": [["Cu", 0.658, 2.973, 17.58]]}}, "notes_on_the_results": {"doubts": ["Few or none of the search's random starts led straight to this form, so a lower one may well exist."]}, "run_times": ["r²SCAN relaxation between two leads, in our DFT code (90 atoms): 10 s on one H200.", "r²SCAN relaxation of a bicrystal and its third vector, in our DFT code, 2 runs (216 atoms): 149 to 849 s each on 32 vCPUs (Intel Xeon).", "r²SCAN relaxation between two leads, in our DFT code, 2 runs (90 to 356 atoms): 42 to 55 s each on one H100.", "r²SCAN transmission in our DFT code, 3 runs (128 to 508 atoms): 85 to 849 s each on one H100.", "PBEsol transmission in our DFT code, 3 runs (128 to 508 atoms): 79 to 714 s each on one H100.", "LAK transmission in our DFT code, 3 runs (128 to 508 atoms): 95 to 2,492 s each on one H100.", "r²SCAN relaxation of a bicrystal and its third vector, in our DFT code, 2 runs (54 atoms): 28 to 244 s each on 16 vCPUs (AMD EPYC)."]}